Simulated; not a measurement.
{"formula": "Cs3ScS3", "space_group": "C2/m", "property": "relaxed structure and formation energy", "method": {"name": "r²SCAN+rVV10", "program": "dft"}, "notes": ["A learned potential took the relaxation's first steps, and DFT finished it. No distortion of lower symmetry was looked for, except any that an order of spins or orbitals brings, so the crystal may be unstable against one.", "The hull is built from a list of measured and predicted phases of these elements, in the same method. Most of those were relaxed by a learned potential and then loosely by DFT, which in a few left the potential's cell as it was.", "In our tests the cohesive energies of 22 transition metals missed by 0.4 eV per atom on average, and a compound carries its elements' errors in proportion.", "A label such as Cs1 counts that element's sites, in the structure's order.", "The formation energy is relative to bcc Cs, hcp Sc (ferromagnetic in r²SCAN+rVV10, unlike the real metal; the moments lower that metal by about 40 meV per Sc atom) and orthorhombic S₈.", "Our list of phases has no other structure of this formula, so none was compared.", "The gap in r²SCAN+rVV10 is typically 20 to 30% too narrow, by our tests."], "values": {"formation_energy_eV_per_atom": -1.728, "energy_above_hull_meV_per_atom": 0, "cohesive_energy_eV_per_atom": 3.98, "band_gap_eV": 2.82, "gap_is_direct": true, "least_direct_gap_eV": 2.82, "density_g_per_cm3": 3.46, "volume_Å3_per_atom": 36.97, "magnetic_order": "none", "dimensions_of_bonding": 3, "is_polar": false, "nearest_neighbours_Å": {"Sc–S": 2.4, "Cs–S": 3.36}, "neighbours": {"Cs1": "6 S (2 at 3.44, 2 at 3.66 and 2 at 3.70 Å)", "Cs2": "6 S (2 at 3.53, 2 at 3.57 and 2 at 4.05 Å) and 2 Sc at 4.01 Å", "Cs3": "5 S (1 at 3.36, 2 at 3.54 and 2 at 3.59 Å)", "Sc": "4 S (2 at 2.40 and 2 at 2.49 Å) [ScS₄ tetrahedron, angles 93 to 116°]", "S1": "2 Sc at 2.49 Å (87° apart) and 5 Cs (1 at 3.36, 2 at 3.70 and 2 at 4.05 Å)", "S2": "1 Sc at 2.40 Å and 6 Cs at 3.44 to 3.66 Å"}, "shortest_distances_of_other_pairs_Å": {"Sc–Sc": 3.43, "Cs–Cs": 3.64}, "lowest_mixture_of_other_formulas": [{"formula": "CsScS2", "space_group": "P6_3/mmc", "share_of_atoms": 0.571, "formation_energy_eV_per_atom": -2.014, "structure_is_by_analogy": true}, {"formula": "Cs2S", "space_group": "Pnma", "share_of_atoms": 0.429, "formation_energy_eV_per_atom": -1.279, "structure_is_from": "the Materials Project"}], "energy_above_that_mixture_meV_per_atom": -29}, "structure": {"cell": {"a": 9.237, "b": 13.752, "c": 8.378, "beta": 103.4}, "sites": [["Cs", "4g", 0, 0.1769, 0], ["Cs", "4h", 0, 0.2637, 0.5], ["Cs", "4i", 0.3794, 0, 0.1437], ["Sc", "4i", 0.1651, 0, 0.6454], ["S", "4i", 0.1007, 0, 0.3397], ["S", "8j", 0.2085, 0.3583, 0.2257]], "relaxed_in": "r²SCAN+rVV10", "before_relaxation": {"source": "a calculated one, made by putting other elements into a structure from the Materials Project or the Crystallography Open Database and relaxing it with the learned potential PET-OMat", "space_group": "C2/m", "cell": {"a": 9.379, "b": 14.259, "c": 8.403, "beta": 103.12}, "sites": [["Cs", "4g", 0, 0.1826, 0], ["Cs", "4h", 0, 0.2564, 0.5], ["Cs", "4i", 0.3799, 0, 0.1464], ["Sc", "4i", 0.1657, 0, 0.6434], ["S", "4i", 0.0957, 0, 0.3362], ["S", "8j", 0.2074, 0.362, 0.2302]]}}, "notes_on_the_results": {"notes": ["Through its 4 S, Sc shares an edge with 1 Sc. That count leaves out Cs.", "The relaxed crystal is itself among the listed phases, one from Alexandria.", "No moments survive from a start with parallel spins.", "The band gap is direct, at the zone-boundary point k = (0, 1, 0). The valence bands are as high at Γ, to within 0.01 eV. Here k is in the reciprocal axes of the conventional cell."], "on_the_method": {"known_error": "On compounds with a large volume per atom in our tests, it missed measured formation enthalpies by 0.06 eV per atom and volumes by 1.7% on average. Its competing phases and elements may have used any of our builds. Put on one zero, their energies agreed within 0.13 meV per atom in nine of ten, but about one magnetic run in fifty ended in another state."}}, "run_times": {"relaxation_and_ground_state": ["The learned potential PET-MAD, first guess at the structure, which DFT may not use (14 atoms): 13 s on 4 vCPUs (AMD EPYC).", "r²SCAN+rVV10 single point (14 atoms, 3×3×3 k-mesh, spin-polarised): 26 s on 4 vCPUs (Intel Xeon 6975P-C).", "r²SCAN+rVV10 relaxation, 2 runs (14 atoms): 19 s (3×3×3 k-mesh, 7 steps) and 55 s (84 k-points, 2 steps) on 4 vCPUs.", "r²SCAN+rVV10 single point with band energies, 2 runs (14 atoms, 3×3×3 k-mesh): 23 s (bands at 22 k-points) and 28 s (bands at 76 k-points) on 4 vCPUs.", "Together these used 11 vCPU-minutes."]}}